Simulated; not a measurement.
{"property": "core-level binding energies and their shifts (XPS)", "surface": "Mo(110), with half a layer of O in threefold hollows (2×1)", "species": "Hf(NEt2)4 (tetrakis(diethylamido)hafnium), after a reaction on the surface. It is split into C12H30HfN3 (bonded to the surface's O) and C4H10N (bonded to the surface's Mo). Within the adsorbate 1 Hf–N bond opened.", "structure_from": "r²SCAN+rVV10 in our DFT code relaxed it, after a search with a learned potential. That search was for the whole adsorbate and met this product on the way, so other products may lie lower, and the barrier to it wasn't calculated. In that functional it lies at -2.35 eV from the clean slab and the free adsorbate.", "series": ["Core levels of the products of the adsorption of compounds of Hf on Mo(110), with half a layer of O in threefold hollows (2×1), changing the ligands", "Core levels of the products of the adsorption of Hf(NEt2)4 on metals with adsorbed O, changing the metal, with its usual cover of O", "Core levels of the products of the adsorption of Hf(NEt2)4 on the metals, nitrides and oxides that meet in selective deposition, changing the surface"], "slab": "The slab was cut from the bulk crystal, with 4 atomic layers. The lowest 2 are held at the bulk's places. Its pattern was then repeated in a wider cell. Here its cell has 104 Mo, 13 O, Hf, 16 C, 4 N and 40 H in all, on 1.82 nm², which makes 0.55 of the added species per nm². The pattern of O is borrowed from W(110).", "definition": "A binding energy is the energy that takes one electron out of that atom's core shell, with the other electrons relaxed and the nuclei held, as in the main line of an X-ray photoelectron spectrum (XPS). It counts from the Fermi level. For a shift from a gas, the clean face's work function is added. A shift is this line less the other, so that a positive one is a higher binding energy. Its initial-state part is the change in the depth of the shell's Kohn–Sham level without a hole, and its final-state part is the rest, which is negative where the hole is better screened. Satellites, multiplets and vibrations are left out.", "method": "Plane-wave PAW DFT in VASP 6.6.1, in r²SCAN, RPBE and PBEsol, all on that one structure, with a cutoff of 450 eV, real-space projectors, Gaussian smearing of 0.15 eV, a shifted 3×3 mesh, and the Coulomb kernel cut off across the vacuum. The PAW files are Mo_sv, O, Hf_sv_GW, C, N_GW and H. Each energy is the difference of two self-consistent total energies, with and without the hole (ΔSCF). The hole is spherical and has no spin, and the rest of the core is frozen. The runs have no spin. The electron goes to the Fermi level. Our own classical correction, for a charge and its mirror image with the calculated dipole, takes out the repulsion of the hole's periodic images. Charges are Bader's, from critic2, and count the hole's own. They're only a rough guide to a shift, since a hole makes its atom's basin swell, and the border between two atoms of one element moves easily. So a species' gain of Bader electrons overstates what the hole draws from the slab, most of all where its atom is bonded to the surface. A bond here is a distance within about 0.4 Å of the sum of two covalent radii.", "scale": "The calculation gives only differences, so each functional is made to match one measured line of each element, which no shift depends on: Hf 4f7/2 at 14.2 eV from the Fermi level in hafnium (as given by the X-Ray Data Booklet); N 1s at 405.52 eV in NH3 gas (as given by Jana and Herbert, 2023); C 1s at 290.84 eV in CH4 gas (as given by Wang and Chong, 2025); Mo 3d5/2 at 227.9 eV from the Fermi level in molybdenum (as given by the X-Ray Data Booklet); O 1s at 539.9 eV in H2O gas (as given by Ozaki et al., 2016).", "known_errors": "Our lab check was on faces of metals, clean and with atoms or small molecules. r²SCAN missed 19 measured shifts of the substrate's own top atoms by 0.07 eV on average, or 20% of their mean size (RPBE by 0.06 eV and PBEsol by 0.06 eV), and by 0.1 at most, and had the right sign in 15 of the 15 of 0.2 eV or more. It missed 34 binding energies by 0.20 eV on average, or 0.05% (RPBE by 0.26 eV and PBEsol by 0.27 eV), and by 0.7 at most. In a change of those from one species or surface to another it missed by 0.29 eV, or 23% of the changes' mean size. That met our own marks. It had no case like this one, with such a species on this sort of substrate, so these values' errors may be larger. A transition metal's own line in a compound is less sure: r²SCAN missed 6 measured shifts of Ti, Cr, Fe and Co between gases by 0.45 eV on average, or 18% (HSE06 by 0.30 eV). The scale of Hf is set in a metallic crystal, and carries over to other materials less well. On such scales r²SCAN's binding energies of gases were off from measurements by -0.1 to +0.1 eV for Sn, -1.2 to -0.3 eV for Ti, -1.1 to -0.3 eV for Cr, +0.3 to +0.4 eV for Fe and +0.2 to +0.9 eV for Co (at most 0.3%), and no other element was tested. A distance between such a line and another element's has that error too, and shifts between like compounds should be surer. On the molecules by which we chose the PAW files, r²SCAN's shifts differed on average from those of all-electron PySCF, whose whole core relaxes, by 0.04 eV for Hf (2%; 3 molecules; 0.25 eV in the final-state part alone), 0.04 eV for N (1%; 8 molecules; 0.02 eV in the final-state part alone), 0.05 eV for C (1%; 10 molecules; 0.03 eV in the final-state part alone), 0.17 eV for Mo (3%; 4 molecules; 0.04 eV in the final-state part alone) and 0.03 eV for O (2%; 8 molecules; 0.05 eV in the final-state part alone). In tests on Al, Cu or Ru, a line moved by 0.02 eV on average and 0.07 at most with the holes twice as far apart, at the same coverage (6 holes, in PBEsol); by 0.01 eV on average and 0.02 at most with a finer k-mesh (6 holes, in PBEsol); by 0.04 eV on average and 0.14 at most with a cutoff of 600 eV and exact projectors (6 holes, in r²SCAN). At the top of a tall species the holes' distance moved one by 0.11 eV. No thicker slab of a metal was tested. No shift of a surface species from a free molecule was checked against measurements, and such a one also has the error of the face's vacuum level. The lines are for this coverage, and include the field of the species in the other cells. In three PBEsol tests outside metals, a quarter of the coverage moved a line by 0.14 to 0.37 eV, or 14 to 27% of the species' change to the vacuum level. A line also depends on its structure: bonds 0.02 Å shorter moved one molecule's Hf 4f by 0.22 eV.", "substrate": {"about": "Its own lines are of a hole in a supercell of 64 atoms of the bulk crystal, at the slab's calculated lattice. The scales' crystals have lattices of their own, so even a pure metal's line can differ a little from the one that sets its scale.", "binding_energy_eV": {"Mo 3d5/2": {"r²SCAN": 227.9, "RPBE": 227.9, "PBEsol": 227.9}}, "clean_face's_work_function_eV": {"r²SCAN": 5.09, "RPBE": 4.9, "PBEsol": 5.16}, "work_function_with_the_species_in_r²SCAN_eV": 3.92}, "lines": [{"line": "Hf 4f7/2", "atom": "Hf1", "which_is": "Hf in C12H30HfN3, bonded to 3 N, and to 2 O of the surface", "atoms_like_it_with_itself": 1, "bond_lengths_ang": {"N": [2.04, 2.05, 2.07], "surface O": [2.27, 2.4]}, "height_over_the_clean_face's_outermost_heavy_atom_ang": 2.0, "binding_energy_eV": {"r²SCAN": 15.71, "RPBE": 15.57, "PBEsol": 15.4}, "shifts": [{"from": "free Hf(NEt2)4's Hf bonded to 4 N", "eV": {"r²SCAN": 0.75, "RPBE": 0.63, "PBEsol": 0.78}, "initial-state_part_in_r²SCAN_eV": 2.39, "final-state_part_in_r²SCAN_eV": -1.64}], "in_r²SCAN": {"bader_charge_without_and_with_the_hole_e": [2.37, 2.32], "species'_gain_of_bader_electrons_with_the_hole": 0.66, "correction_for_the_hole's_images_already_included_eV": -0.03}}, {"line": "N 1s", "atom": "N2", "which_is": "N in C4H10N, bonded to 2 C, and to 2 Mo of the surface", "atoms_like_it_with_itself": 1, "bond_lengths_ang": {"C": [1.49, 1.5], "surface Mo": [2.15, 2.26]}, "height_over_the_clean_face's_outermost_heavy_atom_ang": 0.8, "binding_energy_eV": {"r²SCAN": 398.0, "RPBE": 398.08, "PBEsol": 398.26}, "shifts": [{"from": "free Hf(NEt2)4's N bonded to 2 C and Hf", "eV": {"r²SCAN": 0.55, "RPBE": 0.5, "PBEsol": 0.68}, "initial-state_part_in_r²SCAN_eV": 2.87, "final-state_part_in_r²SCAN_eV": -2.32}], "in_r²SCAN": {"bader_charge_without_and_with_the_hole_e": [-1.18, -1.17], "species'_gain_of_bader_electrons_with_the_hole": 0.62, "correction_for_the_hole's_images_already_included_eV": -0.01}}, {"line": "C 1s", "atom": "C3", "which_is": "C in C4H10N, bonded to 2 H, N and C", "atoms_like_it_with_itself": 2, "bond_lengths_ang": {"H": [1.09, 1.1], "N": [1.49], "C": [1.51]}, "height_over_the_clean_face's_outermost_heavy_atom_ang": 1.8, "binding_energy_eV": {"r²SCAN": 285.14, "RPBE": 285.16, "PBEsol": 285.16}, "shifts": [{"from": "free Hf(NEt2)4's C bonded to 2 H, N and C (the mean of 8 such atoms, at 290.67 eV in r²SCAN, which lie from 290.57 to 290.90)", "eV": {"r²SCAN": -0.43, "RPBE": -0.52, "PBEsol": -0.36}, "initial-state_part_in_r²SCAN_eV": 1.4, "final-state_part_in_r²SCAN_eV": -1.83}], "in_r²SCAN": {"bader_charge_without_and_with_the_hole_e": [0.32, -0.79], "species'_gain_of_bader_electrons_with_the_hole": 0.49, "range_of_the_like_atoms'_initial-state_shifts_from_this_one_eV": [0.0, 0.3], "correction_for_the_hole's_images_already_included_eV": -0.02}}, {"line": "N 1s", "atom": "N4", "which_is": "N in C12H30HfN3, bonded to 2 C and Hf", "atoms_like_it_with_itself": 3, "bond_lengths_ang": {"C": [1.45, 1.46], "Hf": [2.04]}, "height_over_the_clean_face's_outermost_heavy_atom_ang": 2.6, "binding_energy_eV": {"r²SCAN": 397.43, "RPBE": 397.49, "PBEsol": 397.63}, "shifts": [{"from": "free Hf(NEt2)4's N bonded to 2 C and Hf", "eV": {"r²SCAN": -0.02, "RPBE": -0.09, "PBEsol": 0.05}, "initial-state_part_in_r²SCAN_eV": 1.56, "final-state_part_in_r²SCAN_eV": -1.58}], "in_r²SCAN": {"bader_charge_without_and_with_the_hole_e": [-1.28, -1.2], "species'_gain_of_bader_electrons_with_the_hole": 0.44, "range_of_the_like_atoms'_initial-state_shifts_from_this_one_eV": [-0.01, 0.11], "correction_for_the_hole's_images_already_included_eV": -0.05}}, {"line": "C 1s", "atom": "C5", "which_is": "C in C4H10N, bonded to 3 H and C", "atoms_like_it_with_itself": 1, "bond_lengths_ang": {"H": [1.09, 1.09, 1.09], "C": [1.52]}, "height_over_the_clean_face's_outermost_heavy_atom_ang": 2.4, "binding_energy_eV": {"r²SCAN": 284.58, "RPBE": 284.64, "PBEsol": 284.58}, "shifts": [{"from": "free Hf(NEt2)4's C bonded to 3 H and C", "eV": {"r²SCAN": -0.31, "RPBE": -0.39, "PBEsol": -0.24}, "initial-state_part_in_r²SCAN_eV": 1.25, "final-state_part_in_r²SCAN_eV": -1.56}], "in_r²SCAN": {"bader_charge_without_and_with_the_hole_e": [0.06, -1.08], "species'_gain_of_bader_electrons_with_the_hole": 0.42, "correction_for_the_hole's_images_already_included_eV": -0.04}}, {"line": "C 1s", "atom": "C6", "which_is": "C in C4H10N, bonded to 3 H and C", "atoms_like_it_with_itself": 1, "bond_lengths_ang": {"H": [1.09, 1.1, 1.11], "C": [1.51]}, "height_over_the_clean_face's_outermost_heavy_atom_ang": 1.7, "binding_energy_eV": {"r²SCAN": 284.48, "RPBE": 284.49, "PBEsol": 284.45}, "shifts": [{"from": "free Hf(NEt2)4's C bonded to 3 H and C", "eV": {"r²SCAN": -0.42, "RPBE": -0.54, "PBEsol": -0.37}, "initial-state_part_in_r²SCAN_eV": 1.85, "final-state_part_in_r²SCAN_eV": -2.27}], "in_r²SCAN": {"bader_charge_without_and_with_the_hole_e": [0.02, -1.12], "species'_gain_of_bader_electrons_with_the_hole": 0.45, "correction_for_the_hole's_images_already_included_eV": -0.02}}, {"line": "C 1s", "atom": "C7", "which_is": "C in C12H30HfN3, bonded to 2 H, N and C", "atoms_like_it_with_itself": 6, "bond_lengths_ang": {"H": [1.09, 1.1], "N": [1.46], "C": [1.53]}, "height_over_the_clean_face's_outermost_heavy_atom_ang": 3.3, "binding_energy_eV": {"r²SCAN": 285.46, "RPBE": 285.5, "PBEsol": 285.48}, "shifts": [{"from": "free Hf(NEt2)4's C bonded to 2 H, N and C (the mean of 8 such atoms, at 290.67 eV in r²SCAN, which lie from 290.57 to 290.90)", "eV": {"r²SCAN": -0.11, "RPBE": -0.17, "PBEsol": -0.04}, "initial-state_part_in_r²SCAN_eV": 1.16, "final-state_part_in_r²SCAN_eV": -1.27}], "in_r²SCAN": {"bader_charge_without_and_with_the_hole_e": [0.43, -0.72], "species'_gain_of_bader_electrons_with_the_hole": 0.39, "range_of_the_like_atoms'_initial-state_shifts_from_this_one_eV": [-0.17, 0.3], "correction_for_the_hole's_images_already_included_eV": -0.09}}, {"line": "C 1s", "atom": "C8", "which_is": "C in C12H30HfN3, bonded to 3 H and C", "atoms_like_it_with_itself": 6, "bond_lengths_ang": {"H": [1.09, 1.09, 1.09], "C": [1.52]}, "height_over_the_clean_face's_outermost_heavy_atom_ang": 2.9, "binding_energy_eV": {"r²SCAN": 284.52, "RPBE": 284.59, "PBEsol": 284.54}, "shifts": [{"from": "free Hf(NEt2)4's C bonded to 3 H and C", "eV": {"r²SCAN": -0.37, "RPBE": -0.43, "PBEsol": -0.28}, "initial-state_part_in_r²SCAN_eV": 1.11, "final-state_part_in_r²SCAN_eV": -1.48}], "in_r²SCAN": {"bader_charge_without_and_with_the_hole_e": [0.07, -1.09], "species'_gain_of_bader_electrons_with_the_hole": 0.36, "range_of_the_like_atoms'_initial-state_shifts_from_this_one_eV": [-0.29, 0.37], "correction_for_the_hole's_images_already_included_eV": -0.07}}, {"line": "Mo 3d5/2", "atom": "Mo9", "which_is": "surface Mo bonded to O and 10 Mo, and to N of the species", "atoms_like_it_with_itself": 1, "bond_lengths_ang": {"O": [2.07], "Mo": "2.56 to 3.23", "species N": [2.15]}, "height_over_the_clean_face's_outermost_heavy_atom_ang": -1.0, "binding_energy_eV": {"r²SCAN": 228.16, "RPBE": 228.11, "PBEsol": 228.1}, "shifts": [{"from": "the substrate's own line", "eV": {"r²SCAN": 0.27, "RPBE": 0.21, "PBEsol": 0.21}, "initial-state_part_in_r²SCAN_eV": 0.36, "final-state_part_in_r²SCAN_eV": -0.09}], "in_r²SCAN": {"bader_charge_without_and_with_the_hole_e": [0.65, 0.2], "correction_for_the_hole's_images_already_included_eV": 0.0}}, {"line": "O 1s", "atom": "O10", "which_is": "surface O bonded to 3 Mo, and to Hf of the species", "atoms_like_it_with_itself": 2, "bond_lengths_ang": {"Mo": [2.05, 2.14, 2.16], "species Hf": [2.4]}, "height_over_the_clean_face's_outermost_heavy_atom_ang": 0.2, "binding_energy_eV": {"r²SCAN": 530.38, "RPBE": 530.43, "PBEsol": 530.68}, "in_r²SCAN": {"bader_charge_without_and_with_the_hole_e": [-1.2, -0.81], "correction_for_the_hole's_images_already_included_eV": 0.0}}, {"line": "Mo 3d5/2", "atom": "Mo11", "which_is": "surface Mo bonded to 2 O and 10 Mo, and to N of the species", "atoms_like_it_with_itself": 1, "bond_lengths_ang": {"O": [2.09, 2.14], "Mo": "2.56 to 3.32", "species N": [2.26]}, "height_over_the_clean_face's_outermost_heavy_atom_ang": -0.9, "binding_energy_eV": {"r²SCAN": 228.32, "RPBE": 228.27, "PBEsol": 228.28}, "shifts": [{"from": "the substrate's own line", "eV": {"r²SCAN": 0.42, "RPBE": 0.38, "PBEsol": 0.38}, "initial-state_part_in_r²SCAN_eV": 0.49, "final-state_part_in_r²SCAN_eV": -0.07}], "in_r²SCAN": {"bader_charge_without_and_with_the_hole_e": [0.78, 0.32], "correction_for_the_hole's_images_already_included_eV": 0.0}}], "agreement_of_the_functionals": {"shifts_whose_sign_they_agree_on": 8, "shifts_whose_sign_they_disagree_on": 0, "other_shifts_within_0.1_eV_of_zero_in_one_or_more": 2, "their_mean_span": "0.13 eV, or 36% of the shifts' mean size"}, "clean_face's_top_atoms'_binding_energies_in_r²SCAN_eV": ["O bonded to 3 Mo, 0.0 Å deep: 530.12", "Mo bonded to 2 O and 10 Mo, 1.1 Å deep: 228.29", "Mo bonded to O and 10 Mo, 1.2 Å deep: 228.05", "Mo bonded to 14 Mo, 3.4 Å deep: 228.01"], "structure": {"about": "In Å, with z along the outward normal. The atoms with lines are numbered, and the rest of the species and the slab's nearest atoms follow.", "cell_ang": [[13.704, 0.0, 0.0], [-5.41, 13.261, 0.0], [0.0, 0.0, 25.0]], "atoms": ["Hf1 0.00 0.00 0.00", "N2 -1.66 -2.99 -1.20", "C3 -0.91 -3.83 -0.22", "N4 1.87 0.57 0.59", "C5 -3.60 -3.39 0.44", "C6 0.60 -3.95 -0.31", "C7 2.97 -0.04 1.33", "C8 2.96 2.84 0.88", "Mo9 -2.41 -3.78 -3.04", "O10 -1.57 -0.18 -1.80", "Mo11 -0.76 -1.82 -2.91", "C 2.22 1.84 0.00", "C 4.25 -0.26 0.52", "H 2.42 3.03 1.81", "H 3.97 2.50 1.13", "H 3.05 3.78 0.34", "H 1.31 2.31 -0.38", "H 2.86 1.66 -0.90", "H 3.21 0.58 2.21", "H 2.65 -1.00 1.72", "H 4.06 -0.97 -0.29", "H 4.64 0.66 0.09", "H 5.03 -0.69 1.16", "C -0.15 -3.13 3.19", "C 0.43 -1.95 2.41", "N -0.52 -1.14 1.63", "C -1.71 -0.79 2.41", "C -1.43 -0.01 3.69", "H 0.67 -3.67 3.67", "H -0.69 -3.84 2.56", "H -0.84 -2.81 3.98", "H 0.96 -1.31 3.13", "H 1.19 -2.34 1.73", "H -2.28 -1.70 2.65", "H -2.37 -0.19 1.77", "H -0.82 0.87 3.47", "H -0.89 -0.62 4.42", "H -2.36 0.31 4.15", "C -0.34 4.10 0.96", "C -0.52 2.68 1.49", "N -1.05 1.71 0.52", "C -2.42 1.98 0.12", "C -3.38 2.48 1.19", "H 0.41 4.16 0.17", "H -1.27 4.50 0.55", "H -0.02 4.76 1.78", "H -1.19 2.72 2.36", "H 0.43 2.30 1.87", "H -2.83 1.08 -0.31", "H -2.44 2.73 -0.72", "H -3.14 3.49 1.54", "H -4.38 2.50 0.76", "H -3.39 1.82 2.06", "C -2.80 -2.41 -0.42", "H 1.11 -2.99 -0.33", "H 1.00 -4.55 -1.15", "H 0.94 -4.51 0.57", "H -1.35 -4.83 -0.21", "H -1.09 -3.38 0.75", "H -3.51 -1.94 -1.13", "H -2.43 -1.60 0.21", "H -4.53 -2.89 0.74", "H -3.07 -3.67 1.34", "H -3.87 -4.29 -0.11", "Mo -1.24 1.31 -3.18", "O -2.73 -5.51 -1.95", "O 0.85 -1.17 -1.75", "Mo -3.21 -0.69 -3.11", "O -4.17 0.73 -2.00", "Mo 0.18 -4.82 -3.20", "O 3.41 -2.35 -2.00", "Mo 2.88 2.31 -3.12", "O 4.56 2.79 -2.01", "O -5.23 -4.36 -2.02", "O 2.00 3.84 -2.04", "O -0.20 -6.47 -2.01", "O -0.52 4.82 -2.02", "Mo -4.87 -2.75 -3.21", "Mo 1.77 -2.71 -3.12", "Mo -2.13 -5.34 -5.33", "Mo -2.80 -2.26 -5.35", "Mo -4.34 -5.84 -3.14", "Mo -3.81 2.35 -3.18", "Mo -0.34 -3.28 -5.34", "Mo -1.04 -0.21 -5.31", "Mo 1.25 0.28 -3.20", "Mo 3.77 -0.71 -3.18", "Mo -2.18 4.37 -3.13"]}, "run_times": ["the ground state of a slab in VASP, in PBEsol and then RPBE and then r²SCAN (178 atoms): 8,615 s on 32 vCPUs (Intel Xeon).", "a core hole of a slab in VASP, in PBEsol and then RPBE and then r²SCAN, 11 runs (178 atoms): 7,577 to 13,218 s each on 32 vCPUs (AMD EPYC, Intel Xeon)."]}